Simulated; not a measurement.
{"formula": "K4Al3Si3O12", "space_group": "P-43n", "property": "magnetic ground state among collinear orders", "method": {"name": "r²SCAN", "program": "dft", "known_error": "On insulators without a U in our tests, it told rightly whether a magnet has a net moment or is an antiferromagnet in 124 of 135, missed measured ordered moments by 0.4 μB on average, and gave an order to 9 of 22 that really have none. Its competing phases and elements may have used any of our builds. Put on one zero, their energies agreed within 0.13 meV per atom in nine of ten, but about one magnetic run in fifty ended in another state."}, "notes": ["The moments are spins alone, and a site's is that within a sphere whose radius is about 0.4 of its atom's shortest bond."], "caution": "Some of these results are doubtful; see the notes after them.", "structure": {"cell": {"a": 9.272}, "sites": [["K", "8e", 0.1849, 0.1849, 0.1849], ["Al", "6c", 0.25, 0.5, 0], ["Si", "6d", 0.25, 0, 0.5], ["O", "24i", 0.0227, 0.3558, 0.6536]], "relaxed_in": "r²SCAN", "starting_structure": "a calculated one from the Materials Project"}, "values": {"magnetic_order": "antiferromagnetic", "kind_of_order_is_decided_in_this_method": true, "net_moment_μB_per_formula_unit": 0.0, "site_moments_μB": {"K": [0.01, -0.01]}, "list_of_orders": [{"order": "the ground state's order (spins opposed in all of the K–K pairs at 4.94 Å and none at 6.78 Å)", "energy_meV_per_magnetic_atom": -6.4}, {"order": "spins opposed in half of the K–K pairs at 4.94 Å and all at 6.78 Å", "energy_meV_per_magnetic_atom": -4.5}, {"order": "spins opposed in half of the K–K pairs at 4.94 Å and 1/3 at 6.78 Å", "energy_meV_per_magnetic_atom": -3.9}, {"order": "parallel spins", "energy_meV_per_magnetic_atom": 0}]}, "ground_state": {"method": "r²SCAN", "program": "dft", "energy_above_hull_meV_per_atom": 15}, "notes_on_the_results": {"notes": ["By their coarse meshes of k-points, the list's energies can be several meV off.", "Spins are parallel out to 4.85 Å, and opposed in all of the K–K pairs at 4.94 Å and in none at 6.78 Å. Each spin is spread over several atoms or lies between them. The spin density's absolute value adds up to 0.89 μB per formula unit, and the moments within atomic spheres, without their signs, to 0.05. The state that counts as parallel spins has a net moment of 1.00 μB per formula unit.", "This is the lowest state found from 15 collinear starts. The list's distances and energies, per K, are from rougher runs with fewer k-points, on the structure relaxed from parallel spins. With the full k-points, and relaxed only where that promised a gain, this state lies 6.4 meV per K below parallel spins. Relaxing this order promised next to no gain, so its structure is the one to which the parallel start relaxed. Most of the moment lies outside the spheres of the atoms that count as magnetic, so these energies aren't couplings between those atoms' spins. The list leaves out the starts that lost their opposed spins, or that were compared only on other k-points. In the list, the state at 0 is a metal."]}}